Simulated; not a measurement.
{"formula": "YScO3", "space_group": "R-3", "property": "effective masses", "method": {"name": "r²SCAN without spin–orbit coupling or phonons, as the bare bands' conductivity masses, averaged over each edge's carriers at 300 K", "program": "The DFT code and BoltzTraP2 26.3.1", "known_error": "We have no test on bands as narrow as its holes', whose masses depend strongly on the functional, and whose real carriers often hop as small polarons, while in our tests the electrons' masses of 12 semiconductors were 8% off HSE06's."}, "notes": ["A carrier's mass is the harmonic mean over directions.", "The distance to the next band is the least at one k-point, among the states within 0.1 eV of the edge.", "Coordinates of k are in the reciprocal axes of the conventional cell.", "The remaining notes are on the crystal's structure and ground state.", "The gap in r²SCAN is typically 20 to 30% too narrow, by our tests."], "caution": "The crystal's structure or ground state is in some doubt; see the notes after the results.", "structure": {"cell": {"a": 5.542, "c": 14.709}, "sites": [["Y", "6c", 0, 0, 0.1376], ["Sc", "6c", 0, 0, 0.3521], ["O", "18f", 0.0211, 0.3056, 0.253]], "relaxed_in": "r²SCAN", "starting_structure": "a calculated one from the Open Quantum Materials Database"}, "values": {"electron_mass_mₑ": 1.7, "electron_masses_by_direction_mₑ": {"in the ab plane": 1.7, "along c": 1.9}, "electron_density_of_states_mass_mₑ": 5.5, "effective_density_of_conduction_states_at_300_K_per_cm3": 3.2e+20, "conduction_bottom_at": "near k = (0.37, 0.24, 0.51)", "distance_to_the_next_conduction_band_eV": 0.02, "hole_mass_mₑ": 3.3, "hole_masses_by_direction_mₑ": {"in the ab plane": 2.8, "along c": 5.0}, "hole_density_of_states_mass_mₑ": 15, "effective_density_of_valence_states_at_300_K_per_cm3": 1.4e+21, "valence_top_at": "near k = (0.03, 0.39, 0.22)", "distance_to_the_next_valence_band_eV": 0.01}, "ground_state": {"method": "r²SCAN", "program": "dft", "energy_above_hull_meV_per_atom": 61, "magnetic_order": "none"}, "notes_on_the_results": {"notes": ["The remaining notes are on the crystal's structure and ground state.", "Another structure of this formula, one from the Materials Project in space group Pnma, lies 46 meV per atom below the crystal."]}, "run_times": {"this_property": ["r²SCAN single point with band energies, 2 runs (10 atoms, 4×4×4 k-mesh): 6 s (bands at 2 k-points) and 7 s (bands at 74 k-points) on 4 vCPUs (AMD EPYC).", "r²SCAN single point with band energies, 4 runs (10 atoms, 4×4×4 k-mesh): from 5 s (bands at 270 k-points) to 7 s (bands at 320 k-points) on 16 vCPUs (AMD EPYC), summing to 26 s.", "BoltzTraP2, band interpolation and Boltzmann transport (10 atoms, 6 bands, 588 irreducible k-points): 11 s on 4 vCPUs (AMD EPYC).", "Together these used 8.5 vCPU-minutes."]}}